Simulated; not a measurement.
{"material": "amorphous SiO₂/largely crystalline HfO₂ with an oxide layer of 75% Mg and 25% Li", "family": "dipole layers between amorphous silica and largely crystalline hafnia", "design": {"dopant": "Mg", "codopant": "Li", "share": 25}, "added_cations_1e14_per_cm2": {"Li": 1.81, "Mg": 5.44}, "method": "Learned potentials made this structure. NEP89 quenched the two films, and PET-MAD relaxed them, and then, with every mass set to 25 u, melted the middle of the stack at 5000 K, held it at 3200 K for 4.5 ps, cooled it to 1400 K in 9 ps and then to 100 K, and relaxed it. r²SCAN at 500 eV (PAW, Γ point, dipole correction) then relaxed it for up to 12 steps, towards 0.12 eV/Å. Atoms tagged 0 stayed where the potentials put them, and those tagged 2 moved as one body. The undoped stacks' and crystalline oxides' values were calculated beforehand in the DFT code, with the same PAW files. A threshold shift is the vacuum step of a blank, which is the same stack with a layer of HfO₂, less this stack's.", "check_against_measurements": "This method missed its check: for six elements, differences between mean shifts were 0.32 V off, where 0.25 was allowed and predicting no change gives 0.44. That supports a large change's direction, and not its size. The other quantities are unchecked. No measured shift was compared for Li.", "limits": "There is no silicon channel, gate metal or fixed charge, and the layer was put at the interface by hand. The potentials have no explicit long-range electrostatics. PET-MAD's energies favour large dipoles more than r²SCAN's do, so it probably exaggerates differences between layers. The slab's free faces can set its gap. The melt's height is fixed by an assumed volume for each oxide, which the added thickness mostly repeats.", "note": "This is one small glass. Its step scatters from glass to glass by 0.6 to 1.2 V, depending on the layer, so only the mean of many is a prediction. A state's shares are as the DFT code divides it among the atoms, and another division would give other shares.", "zero_of_the_shifts": "The blank only adds HfO₂ to HfO₂, which should shift nothing, yet its vacuum step lies 0.26 ± 0.05 V from that of the stack with no layer, for an unknown cause. So the zero of these shifts is unsure by about that much, and those from the blank were mostly more negative than the measured ones.", "threshold_shift_of_all_cells_V": {"mean": -0.521, "standard_error": 0.086, "cells": 126, "mean_from_the_stack_with_no_layer": -0.262}, "r2SCAN": {"vacuum_step_hafnia_less_silica_eV": -1.433, "slab_gap_eV": 3.756, "highest_filled_state_shares": {"O": 0.94, "Si": 0.04, "Hf": 0.01, "Mg": 0.01, "Li": 0.0}, "lowest_empty_state_shares": {"O": 0.39, "Si": 0.0, "Hf": 0.61, "Mg": 0.0, "Li": 0.0}, "threshold_shift_V": 0.549, "largest_force_left_eV_per_angstrom": 0.073, "dopants": {"Li": {"effective_coordination_number": 2.85, "oxygen_bond_angstrom": 1.969, "share_of_its_oxygens_on_Si": 0.33, "share_of_its_oxygens_on_Hf": 0.67}, "Mg": {"effective_coordination_number": 3.85, "oxygen_bond_angstrom": 1.97, "share_of_its_oxygens_on_Si": 0.62, "share_of_its_oxygens_on_Hf": 0.67}}, "Si_O_Si_bridges": 39, "oxygens_on_one_Si": 17, "O_O_bonds": 0}, "structure_from_the_learned_potentials": {"cell_angstrom": [10.5, 10.5, 28.0], "elements": "O Si O O O O Si O O O Si O O Si O O Si Si Si O O Si O O O Si Si O Si O O O Si O O Si Si O O Si O Si O Si O O O O Si Si O O Si O O Si O O Si O O O O O O O Si O O O Si O O O Hf O O O O O Hf O O Hf O O Hf O O O Hf O O O Hf O O O Hf O Hf O O O O O O O O O O O Hf O O Hf Hf Hf O O Hf O O Hf Hf Hf Hf Hf Hf Hf O O O Hf Hf Hf O O O O O O Hf O Mg O Li O O O Mg Mg Mg O Li Mg O O Mg", "tags": "010010001011001101110100101100110100100110001000000100100001011101101111112212221112112212212112212111222112122222112122222121222111111121111212111111111111111", "positions_angstrom": [[7.891, 5.193, 6.444], [9.353, 1.762, 10.52], [6.822, 0.282, 8.174], [1.609, 0.13, 8.125], [1.848, 1.773, 10.394], [0.536, 1.276, 6.003], [8.693, 3.921, 7.108], [8.406, 7.182, 8.146], [2.407, 10.065, 12.67], [0.491, 7.145, 8.038], [8.982, 4.696, 10.227], [7.83, 1.742, 9.977], [2.058, 3.404, 5.494], [9.74, 7.282, 9.084], [9.957, 6.023, 10.117], [6.806, 8.467, 9.894], [4.563, 2.6, 8.383], [2.501, 1.053, 13.323], [2.566, 5.454, 12.438], [7.614, 5.111, 10.827], [5.439, 8.671, 7.878], [9.301, 9.341, 11.53], [3.94, 5.146, 5.356], [1.858, 6.798, 5.765], [4.793, 5.909, 9.958], [4.308, 0.776, 6.054], [7.58, 4.535, 13.814], [0.632, 8.187, 15.121], [6.03, 9.64, 9.028], [7.02, 7.79, 5.971], [5.414, 10.276, 10.432], [4.548, 0.772, 16.926], [7.302, 1.797, 8.44], [9.632, 8.632, 10.064], [4.41, 7.724, 5.61], [0.564, 7.515, 6.442], [6.322, 9.112, 11.318], [9.622, 7.086, 5.814], [4.414, 2.258, 5.306], [2.883, 2.89, 10.968], [9.667, 0.468, 11.486], [1.221, 1.483, 8.927], [6.127, 2.892, 8.481], [3.434, 6.524, 6.092], [6.443, 3.906, 12.821], [3.928, 3.719, 7.428], [5.436, 10.142, 5.697], [4.317, 1.161, 7.646], [8.194, 6.815, 6.565], [3.628, 3.622, 5.84], [8.135, 2.38, 7.156], [2.351, 4.407, 11.126], [0.884, 2.815, 6.424], [3.536, 6.479, 7.702], [10.142, 1.415, 9.149], [1.424, 10.497, 6.503], [8.848, 4.271, 8.669], [2.868, 0.084, 5.766], [5.616, 8.594, 6.261], [9.656, 3.315, 10.989], [0.703, 9.109, 6.184], [5.343, 8.421, 12.352], [4.144, 5.069, 12.78], [10.005, 8.476, 12.711], [10.112, 3.799, 6.335], [4.095, 2.794, 9.915], [3.989, 6.945, 9.152], [1.507, 2.741, 7.94], [2.401, 7.068, 12.351], [5.864, 1.945, 14.875], [4.958, 0.665, 15.338], [3.391, 8.235, 9.773], [3.636, 4.096, 15.484], [6.698, 8.51, 18.128], [10.091, 0.567, 21.165], [8.343, 9.951, 20.878], [1.524, 4.841, 13.512], [6.591, 9.629, 22.69], [8.342, 7.227, 20.686], [8.339, 1.977, 20.679], [9.467, 7.277, 14.549], [8.038, 3.51, 17.204], [8.168, 8.393, 15.384], [4.84, 8.481, 22.267], [10.092, 6.021, 19.063], [10.216, 8.378, 18.107], [1.34, 8.483, 22.271], [1.34, 4.704, 20.881], [3.546, 0.925, 14.574], [4.84, 9.952, 20.875], [8.34, 3.228, 22.265], [0.624, 3.223, 16.341], [8.341, 4.702, 20.878], [4.894, 6.226, 16.994], [8.466, 7.487, 18.59], [3.092, 1.936, 22.634], [3.095, 7.187, 22.643], [1.16, 1.842, 13.725], [6.59, 5.816, 21.169], [3.065, 0.745, 19.091], [0.308, 3.599, 14.438], [10.096, 3.195, 18.639], [4.838, 4.704, 20.879], [6.587, 7.188, 22.638], [6.59, 1.936, 22.632], [8.168, 0.831, 16.764], [10.038, 5.374, 15.326], [4.837, 7.228, 20.683], [1.304, 0.475, 17.012], [4.838, 1.978, 20.678], [10.087, 1.935, 22.637], [1.34, 9.953, 20.878], [3.09, 0.567, 21.163], [1.337, 7.23, 20.688], [3.246, 6.044, 19.076], [8.458, 1.834, 18.492], [8.342, 8.48, 22.269], [3.308, 4.78, 17.313], [3.089, 9.629, 22.691], [1.337, 1.98, 20.681], [4.839, 3.228, 22.264], [10.092, 9.627, 22.694], [10.088, 7.185, 22.647], [1.373, 7.284, 18.562], [10.09, 5.818, 21.172], [1.17, 1.862, 18.358], [1.339, 3.23, 22.267], [6.592, 0.565, 21.163], [3.089, 5.818, 21.171], [10.044, 4.76, 17.3], [1.457, 5.742, 17.272], [6.547, 1.158, 19.028], [5.261, 3.731, 17.862], [6.63, 5.029, 17.175], [4.919, 7.446, 18.577], [4.689, 1.958, 18.597], [6.59, 4.376, 22.692], [8.37, 6.141, 17.139], [8.136, 5.992, 13.53], [10.024, 0.706, 19.078], [3.112, 8.392, 18.11], [10.09, 4.376, 22.694], [4.776, 3.572, 14.018], [3.088, 4.376, 22.694], [3.51, 8.627, 11.646], [3.398, 2.27, 12.448], [0.144, 9.569, 16.449], [5.726, 9.791, 15.191], [6.504, 4.553, 15.14], [6.575, 6.058, 19.045], [7.2, 9.637, 16.494], [5.832, 5.128, 11.328], [1.361, 8.506, 13.374], [2.836, 3.127, 18.286], [6.501, 8.548, 14.009], [7.705, 2.294, 15.565], [7.724, 9.439, 12.056], [8.703, 3.348, 14.167], [2.955, 10.176, 17.429]]}, "structure_after_r2SCAN": {"cell_angstrom": [10.5, 10.5, 28.0], "elements": "O Si O O O O Si O O O Si O O Si O O Si Si Si O O Si O O O Si Si O Si O O O Si O O Si Si O O Si O Si O Si O O O O Si Si O O Si O O Si O O Si O O O O O O O Si O O O Si O O O Hf O O O O O Hf O O Hf O O Hf O O O Hf O O O Hf O O O Hf O Hf O O O O O O O O O O O Hf O O Hf Hf Hf O O Hf O O Hf Hf Hf Hf Hf Hf Hf O O O Hf Hf Hf O O O O O O Hf O Mg O Li O O O Mg Mg Mg O Li Mg O O Mg", "tags": "010010001011001101110100101100110100100110001000000100100001011101101111112212221112112212212112212111222112122222112122222121222111111121111212111111111111111", "positions_angstrom": [[7.891, 5.193, 6.444], [9.347, 1.767, 10.522], [6.822, 0.282, 8.174], [1.609, 0.13, 8.125], [1.845, 1.744, 10.395], [0.536, 1.276, 6.003], [8.693, 3.921, 7.108], [8.406, 7.182, 8.146], [2.405, 9.999, 12.641], [0.491, 7.145, 8.038], [8.97, 4.702, 10.222], [7.828, 1.745, 9.976], [2.058, 3.404, 5.494], [9.74, 7.282, 9.084], [9.952, 6.026, 10.121], [6.82, 8.47, 9.88], [4.563, 2.6, 8.383], [2.492, 0.991, 13.277], [2.576, 5.395, 12.433], [7.596, 5.123, 10.802], [5.439, 8.671, 7.878], [9.298, 9.338, 11.51], [3.94, 5.146, 5.356], [1.858, 6.798, 5.765], [4.757, 5.891, 9.972], [4.308, 0.776, 6.054], [7.568, 4.427, 13.73], [0.585, 8.08, 15.09], [6.03, 9.64, 9.028], [7.02, 7.79, 5.971], [5.411, 10.261, 10.437], [4.532, 0.67, 16.866], [7.302, 1.797, 8.44], [9.636, 8.644, 10.042], [4.41, 7.724, 5.61], [0.564, 7.515, 6.442], [6.327, 9.097, 11.307], [9.622, 7.086, 5.814], [4.414, 2.258, 5.306], [2.88, 2.859, 10.956], [9.665, 0.466, 11.48], [1.221, 1.483, 8.927], [6.127, 2.892, 8.481], [3.434, 6.524, 6.092], [6.437, 3.786, 12.742], [3.928, 3.719, 7.428], [5.436, 10.142, 5.697], [4.317, 1.161, 7.646], [8.194, 6.815, 6.565], [3.628, 3.622, 5.84], [8.135, 2.38, 7.156], [2.339, 4.37, 11.114], [0.884, 2.815, 6.424], [3.536, 6.479, 7.702], [10.14, 1.431, 9.15], [1.424, 10.497, 6.503], [8.848, 4.271, 8.669], [2.868, 0.084, 5.766], [5.616, 8.594, 6.261], [9.64, 3.322, 10.998], [0.703, 9.109, 6.184], [5.36, 8.363, 12.322], [4.153, 4.997, 12.754], [9.988, 8.44, 12.676], [10.112, 3.799, 6.335], [4.096, 2.776, 9.914], [3.954, 6.923, 9.163], [1.507, 2.741, 7.94], [2.409, 7.008, 12.356], [5.862, 1.847, 14.829], [4.94, 0.579, 15.282], [3.381, 8.23, 9.768], [3.64, 3.982, 15.428], [6.656, 8.391, 18.05], [10.05, 0.464, 21.087], [8.303, 9.848, 20.8], [1.538, 4.768, 13.499], [6.551, 9.526, 22.612], [8.301, 7.124, 20.608], [8.298, 1.874, 20.6], [9.434, 7.179, 14.474], [7.984, 3.384, 17.129], [8.093, 8.245, 15.299], [4.8, 8.378, 22.189], [10.052, 5.91, 18.988], [10.165, 8.256, 18.031], [1.299, 8.38, 22.192], [1.299, 4.601, 20.802], [3.527, 0.87, 14.533], [4.799, 9.849, 20.797], [8.299, 3.125, 22.186], [0.6, 3.116, 16.264], [8.3, 4.599, 20.8], [4.857, 6.118, 16.916], [8.421, 7.365, 18.515], [3.051, 1.833, 22.556], [3.054, 7.084, 22.565], [1.147, 1.778, 13.652], [6.55, 5.713, 21.091], [3.027, 0.634, 19.011], [0.29, 3.523, 14.375], [10.055, 3.083, 18.551], [4.798, 4.601, 20.801], [6.546, 7.085, 22.56], [6.549, 1.833, 22.554], [8.152, 0.696, 16.692], [10.007, 5.276, 15.262], [4.796, 7.125, 20.605], [1.279, 0.367, 16.926], [4.798, 1.874, 20.6], [10.046, 1.832, 22.559], [1.299, 9.85, 20.799], [3.049, 0.464, 21.085], [1.296, 7.127, 20.61], [3.211, 5.934, 19.001], [8.419, 1.713, 18.411], [8.301, 8.377, 22.191], [3.269, 4.668, 17.246], [3.048, 9.526, 22.612], [1.296, 1.877, 20.602], [4.798, 3.125, 22.186], [10.051, 9.524, 22.616], [10.047, 7.082, 22.568], [1.335, 7.176, 18.48], [10.049, 5.715, 21.094], [1.135, 1.755, 18.268], [1.298, 3.128, 22.188], [6.552, 0.462, 21.084], [3.048, 5.716, 21.093], [10.005, 4.654, 17.234], [1.42, 5.63, 17.206], [6.509, 1.048, 18.955], [5.218, 3.63, 17.804], [6.587, 4.914, 17.09], [4.878, 7.33, 18.498], [4.65, 1.858, 18.529], [6.549, 4.274, 22.614], [8.33, 6.016, 17.07], [8.137, 5.879, 13.444], [9.989, 0.596, 18.996], [3.073, 8.277, 18.025], [10.049, 4.273, 22.616], [4.778, 3.473, 13.961], [3.048, 4.274, 22.616], [3.516, 8.563, 11.651], [3.398, 2.208, 12.419], [0.085, 9.478, 16.404], [5.678, 9.691, 15.118], [6.484, 4.475, 15.052], [6.538, 5.944, 18.966], [7.157, 9.514, 16.42], [5.812, 5.069, 11.303], [1.343, 8.439, 13.355], [2.801, 3.018, 18.22], [6.455, 8.428, 13.974], [7.71, 2.168, 15.49], [7.725, 9.44, 12.037], [8.686, 3.243, 14.102], [2.931, 10.069, 17.352]]}, "run_times": ["melt and quench of 2 cells with the learned potential PET-MAD, 64 runs (159 atoms): 2,486 to 4,878 s each on 4 vCPUs (AMD EPYC, Intel Xeon).", "r²SCAN relaxation, 127 runs (159 atoms): 87 to 1,360 s each on 16 vCPUs (AMD EPYC, Intel Xeon).", "HSE06 single point, 4 runs (159 atoms): 569 to 758 s each on 16 vCPUs (Intel Xeon)."]}